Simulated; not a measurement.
{"formula": "Sr3Ti2O7", "space_group": "I4/mmm", "property": "point defect", "of": {"defect": "Li on Sr's site", "site": ["Sr", "4e", 0, 0, 0.1843]}, "method": {"name": "r²SCAN supercell at one k-point, searched from several starting structures in PBEsol, corrected for its size, and set against HSE06's band edges, with the energies of the states that are stable or nearly so from a larger supercell of 240 atoms", "program": "VASP 6.6.1, with our DFT code for the band edges and the permittivity, and pydefect 0.10.1 for the correction", "known_error": "Twenty-four acceptors' levels were 0.26 eV from measured ones on average, and mostly too deep; formation energies were 0.5 eV off for Schottky and Frenkel pairs, nearly all in halides, and a like calculation of neutral oxygen vacancies was 0.8 eV off; those tests had no larger supercell, with which 21 acceptors' error fell from 0.22 to 0.16 eV."}, "notes": ["Only the nearest neighbours are listed, so longer bonds may be left out. An element's sites are numbered in the order in which the structure lists them. In such a compound of Ti, HSE06's gap may be too wide as well as too narrow, and the levels' depths err with it. The edges' error also passes into the formation energies of charged states, and of those with a shallow or localised carrier.", "The remaining notes are on the crystal's structure and ground state.", "The gap in r²SCAN is typically 20 to 30% too narrow, by our tests."], "values": {"host_band_gap_eV": 3.44, "stable_charges": [2, -1], "further_charges_may_be_stable": true, "transition_levels": [{"charges": "+2/-1", "above_valence_band_eV": 0.93, "below_conduction_band_eV": 2.51}], "formation_energy_with_fermi_level_at_valence_band_top_eV": {"+2": 0.2, "+1": 1.17, "-1": 2.98}, "formation_energy_with_fermi_level_in_mid_gap_eV": 1.26, "growth_for_these_energies": {"favours_the_defect": "most", "chemical_potentials_from_elements_at_0_K_eV": {"Li": -2.52, "Sr": -5.08}, "in_equilibrium_with": ["O₂ gas at 1000 K and 1 bar", "solid Sr₄Ti₃O₁₀ from the Materials Project", "solid Li₂TiO₃ from the Materials Project"]}, "unpaired_electrons": {"+2": 1, "-1": 0}}, "structure": {"cell": {"a": 3.902, "c": 20.343}, "sites": [["Sr", "2a", 0, 0, 0], ["Sr", "4e", 0, 0, 0.1843], ["Ti", "4e", 0, 0, 0.4024], ["O", "2b", 0, 0, 0.5], ["O", "4e", 0, 0, 0.3064], ["O", "8g", 0, 0.5, 0.0961]], "relaxed_in": "r²SCAN", "starting_structure": "a measured one from the Crystallography Open Database"}, "ground_state": {"method": "r²SCAN", "program": "our DFT code", "energy_above_hull_meV_per_atom": 0, "magnetic_order": "none"}, "notes_on_the_results": {"notes": ["Charges from +3 to −1 were calculated, in a supercell of 108 atoms whose images lie 11.7 Å apart. There, at one mean-value k-point, away from Γ, VASP relaxed 48 defect structures with PBEsol, and then, with r²SCAN, the best at each charge that the defect held. A relaxation stops, often at its first step in the second functional, once it is predicted to gain under 4 meV more in the first or 8 meV in the second, and that gain is counted. One that runs out of steps may have up to 50 meV left. The size correction (after Kumagai and Oba) uses a static permittivity of 28 to 183 by axis. Each of two sites of Sr had its own search through the charges. The numbers here are for the site Sr2, on which the defect costs least in r²SCAN, to within 0.05 eV, at a charge of +2.", "Aligned by the mean electrostatic potential, HSE06's valence-band top lies 0.71 eV below r²SCAN's, and its conduction-band bottom 0.41 eV above r²SCAN's, whose gap is 2.33 eV with the supercell's settings. Unless it is said below, a deep level stays put while those edges move, so its depth changes by that edge's shift.", "With r²SCAN, VASP also relaxed the states that are stable or nearly so in a larger supercell, of 240 atoms whose images lie 15.3 Å apart, and corrected them likewise. That changed their energies by 0.00 eV at +2, +0.01 eV at +1, 0.00 eV at 0 with the hole trapped and 0.00 eV at −1. The results include those changes, while the structures, the relaxation that follows a capture and any other state's energy are the first cell's. Counting from the valence-band top, the first cell alone gave (+2/−1) at 0.92 eV.", "The level (+2/−1) takes more than one electron at once (negative U), and there the charge +1 lies 0.04 eV higher and 0 lies 0.29 eV higher with its hole self-trapped (and its self-interaction taken out).", "At a charge of −1, it has 4 O at 2.20 to 2.46 Å, where Sr had 9 O at 2.48 to 2.77 Å (of which 5 O are now 3.01 to 3.47 Å away), and lies 0.8 Å off the site. At a charge of +2, with one unpaired electron and 83% of the atoms' spin on two O, it has 6 O at 2.03 to 2.72 Å, where Sr had 9 O at 2.48 to 2.77 Å (of which 3 O are now 3.10 to 3.18 Å away), and lies 0.8 Å off the site, and one O atom has moved 2.1 Å off its site, and two O have formed a bond of 1.36 Å.", "The following capture's numbers are only for information, and aren't settled, since one of its two states is never stable. At a charge of 0 the defect can capture an electron from the conduction-band bottom, which frees 2.80 eV. The atoms then move, by 2.8 amu^½ Å in mass-weighted distance, and give 1.22 eV to phonons, so the emission peaks at 1.58 eV. Of that relaxation, 0.35 eV is the correction for the cell's size, mostly for the ions' polarisation beyond it. The motion and its forces are only those within the cell. By the forces that set off that motion, the phonons' mean energy is 48 meV, and so the Huang–Rhys factor is 25. That makes the band 0.57 eV wide at half its height in the cold, and 0.67 eV at 300 K. The two states' parabolas cross 0.51 eV up, which is the classical barrier to capture without light. Any error in HSE06's gap passes into these energies. This capture is at the level (0/−1), 0.63 eV above the valence-band top and 2.80 eV below the conduction-band bottom. That isn't among the levels above, since the state at a charge of 0 misses being stable by 0.29 eV where it comes nearest. In that state the hole traps itself. 82% of its orbital is on one O. The O's bond to Ti, of 1.95 Å, lengthens by 0.42 Å, its bond to Li, of 2.20 Å, hardly changes, and its 4 bonds to Sr, of 2.71 to 2.81 Å, lengthen by between 0.02 and 0.11 Å. The O moves 0.23 Å relative to those neighbours.", "The levels on the other site are only for information, and are from r²SCAN's energies in the first supercell, counted from HSE06's valence-band top. On Sr1 it costs 0.44 eV more in mid-gap, and has (+1/−1) at 0.61 eV.", "With the Fermi level at the valence-band top, the formation energy is 2.35 eV at a charge of 0. By these runs that charge is never stable.", "O₂ is taken as no richer than at 1000 K and 1 bar, and all else is at 0 K. With the Fermi level less than 0.46 eV below the conduction-band bottom its energy is below zero, so it would form until it had pushed the Fermi level back."]}, "run_times": {"this_property": ["Our DFT code, r²SCAN single point (12 atoms, 64 k-points): 7 s on 4 vCPUs (AMD EPYC).", "Our DFT code, HSE06 single point with band energies (12 atoms, 64 k-points, bands at 4 k-points): 12 min on 16 vCPUs (AMD EPYC).", "Our DFT code, r²SCAN single point with band energies (12 atoms, 144 k-points, bands at 4 k-points): 9 s on 4 vCPUs (AMD EPYC).", "Our DFT code, r²SCAN DFPT Γ-point phonons, permittivity and Born charges with their ground state (12 atoms, 100 k-points, further k-points of its own for the field's response): 16 s on 16 vCPUs (AMD EPYC).", "pydefect, finite-size charge corrections, 77 runs: 2 to 5 s each on 4 vCPUs, summing to 3.8 min.", "Its runs, timed or not, include those on the perfect crystal, and any on an element, but not those behind its hull of competing phases."]}}